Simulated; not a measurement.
{"formula": "Ba4Au3Ga", "space_group": "Pmm2", "property": "Bader charges", "method": {"name": "r²SCAN, with Bader's analysis of the density", "program": "our DFT code", "known_error": "In our tests on over 100 crystals, our DFT code's and VASP's mean charges of an element differed by 0.01 e in the median, and by about 0.3 e at most, in perchlorates, where our DFT code's match a calculation with all the electrons."}, "notes": ["Sites are numbered by element in the order of the structure's list, and are given only where an element's atoms differ by 0.05 e or more.", "A Bader charge is not an oxidation state: in a salt it's usually smaller, and in an alloy it also counts how the atoms share the space.", "Our own script averages the atoms' charges, and gives any maximum of the density on a bond between two like atoms of a non-metal or metalloid to those atoms.", "Electrons between the atoms, as in an electride, count as an atom's unless the density has a maximum there.", "The values leave out spin–orbit coupling."], "structure": {"cell": {"a": 4.603, "b": 4.892, "c": 12.148}, "sites": [["Ba", "1a", 0, 0, 0], ["Ba", "1b", 0, 0.5, 0.2844], ["Ba", "1c", 0.5, 0, 0.5059], ["Ba", "1d", 0.5, 0.5, 0.7765], ["Au", "1a", 0, 0, 0.7148], ["Au", "1b", 0, 0.5, 0.5659], ["Au", "1c", 0.5, 0, 0.1977], ["Ga", "1d", 0.5, 0.5, 0.0839]], "relaxed_in": "r²SCAN", "starting_structure": "a calculated one from the Alexandria database"}, "values": {"mean_charges_e": {"Ba": 1.16, "Au": -1.27, "Ga": -0.84}, "charges_of_unlike_sites_e": {"Au1": -1.2, "Au2": -1.21, "Au3": -1.4}, "mean_basin_volumes_Å3": {"Ba": 31.5, "Au": 37.8, "Ga": 34.3}}, "ground_state": {"method": "r²SCAN", "program": "our DFT code", "energy_above_hull_meV_per_atom": 39, "magnetic_order": "none"}, "run_times": {"this_property": ["Our DFT code, r²SCAN single point with Bader charges (8 atoms, 336 k-points): 57 s on 4 vCPUs (AMD EPYC)."]}}